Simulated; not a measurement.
{"step": "CH2CNCH2* → CH2NCCH* + H*", "face": "NiSi(111)", "about": "Part of a network of reactions for the thermal atomic layer deposition of NiSi on itself. The slab was cut from the crystal at rev-vdW-DF2's lattice (a = 5.156, b = 3.364, c = 5.600 Å), and is 8.2 Å thick, with its lowest 57% of atoms held and Ni and Si outermost. In rev-vdW-DF2 it had the lowest surface energy, by only 1 to 3%, of 39 endings of 9 low-index faces that aren't polar, each in its smallest cell, at chemical potentials midway between those of the film's equilibria with its two neighbouring solids. In rev-vdW-DF2's tests of this slab with Cl, CO and an adatom, a finer k-mesh than the energies' moved an energy of adsorption by up to 0.01 eV (0.8%), a wider cell (where the site was the same) by 0.009 eV (0.7%), and more held layers by 0.03 eV (2.3%), where the percentages are of those energies' mean size.", "method": "Plane-wave PAW DFT in our DFT code. rev-vdW-DF2 made the structures and vibrations, from starts that learned potentials proposed, and r²SCAN+rVV10, optB88-vdW and RPBE are single points on those structures. optB88-vdW is close kin to rev-vdW-DF2, so their agreement shows little, and RPBE has no dispersion, so it binds large fragments too weakly. A star marks what is adsorbed. Each fragment is alone in its cell on a clean face, where a film that grows is crowded and rough. Energies are electronic, with no zero-point energy unless they say so. The slab is Ni42Si48, with its lowest 51 atoms held, in a cell of 1.16 nm² by 25 Å, with a dipole correction. Its k-mesh is 2×2 shifted for structures and 3×3 shifted for energies, which are extrapolated from a Gaussian smearing of 0.2 eV. Each energy had a search for lower electronic states. rev-vdW-DF2's also tested for a magnet, and the other methods have spin only where it found one. Wavenumbers are with the slab held still, so by the reduced mass the stretch of a bond to one of its atoms is too low, by up to about half where that atom is much the lighter. Reactants and products are each at their lowest found, and apart, from runs that aren't among those timed here. Atoms count as bonded within 1.22 times the sum of their covalent radii plus 0.1 Å, and hollows of different stacking aren't told apart.", "search": "The learned potential PET-MAD began 18 scans and 40 guesses with the bonds half made, and refined the lowest, which it also tried at 24 other places. Another learned potential climbed from 32 copies of the lowest tops. DFT tried 2 of the lowest paths, and a lower one may exist. Moves between sites and conformers are taken to be faster than the step. One calculator jumped between all these structures, which is the likely cause of any warning on its trajectory's energy.", "known_errors": ["Against 15 barriers of small molecules on Ru, Rh, Ir and NiAl, derived from measurements (three are those of functionals that match molecular beams, one of them RPBE), the mean absolute error was 0.41 eV (46% of the mean size) in rev-vdW-DF2, 0.50 (55%) in r²SCAN+rVV10, 0.35 (39%) in optB88-vdW and 0.16 (18%) in RPBE. On average rev-vdW-DF2 put the 7 from the gas 0.56 eV (77%) too low, the 5 splittings on the surface 0.29 eV (31%) too low and the 3 recombinations 0.28 eV (22%) too high. In rev-vdW-DF2, 29 differences between them of over 0.2 eV (0.87 on average) were 58% off, and 86% had the right sign. So rev-vdW-DF2 missed our pass mark (0.2 eV and 25%, with differences under 50% off and 85% right in sign). RPBE met it. Trends between faces are barely tested. No measured case had a halogen, a precursor or a large ligand, or was on Mo or a silicide.", "A random 162 steps were searched again on PET-MAD alone, about three times as hard and from another seed. In rev-vdW-DF2 its top was over 0.1 eV lower (about 14% of a typical barrier) in 24, and that much higher in 11. Only 10 of the lower ones were converged saddles that lead to the products, and those were at most 0.5 eV lower.", "As a test of the program alone, VASP made r²SCAN+rVV10 single points on the same structures for 1099 steps of smaller fragments without spin. Its barriers differed from our DFT code's by a mean 0.004 eV (0.6% of their mean size), and by at most 0.03."], "outcome": "The top is a saddle that was converged on DFT's forces, with a negative curvature along its mode. DFT relaxations from its two sides gave the structures before and after it. Those could stop at 0.05 eV/Å, so either may be a shelf and no true minimum.", "top_above_the_reactants_eV": {"rev-vdW-DF2": 0.96, "r²SCAN+rVV10": 0.96, "optB88-vdW": 1.06, "RPBE": 1.05, "range": "0.10 eV, 10% of their mean size (0.10 eV without RPBE)"}, "reaction_energy_eV": {"rev-vdW-DF2": -0.1, "r²SCAN+rVV10": -0.13, "optB88-vdW": -0.09, "RPBE": -0.05, "range": "0.08 eV, of values near zero (0.04 eV without RPBE)", "signs": "agree"}, "rates": {"about": "By transition-state theory, at kT/h over the highest in free energy of the top and the two sides, with no tunnelling, diffusion or count of equivalent paths. Where two fragments meet, a constant is per site, and is to be multiplied by both coverages. The adsorbate's atoms vibrate harmonically on a rigid slab, with imaginary modes and those under 50 cm⁻¹ raised to that, which understates the entropy of what is loosely bound.", "°C": [200, 300, 400], "forward": {"rev-vdW-DF2_zero_point_change_to_the_top_eV": -0.19, "rev-vdW-DF2_prefactor_over_the_top_at_300_°C_per_s": "8.8e+12", "log10_rate_constant_per_s": {"rev-vdW-DF2": [4.7, 6.2, 7.2], "r²SCAN+rVV10": [4.7, 6.2, 7.2], "optB88-vdW": [3.6, 5.3, 6.5], "RPBE": [3.7, 5.4, 6.6], "range": [1.1, 0.9, 0.7], "range_without_RPBE": [1.1, 0.9, 0.7]}}, "backward": {"rev-vdW-DF2_zero_point_change_to_the_top_eV": -0.04, "rev-vdW-DF2_prefactor_over_the_top_at_300_°C_per_s": "5.9e+12", "log10_rate_constant_per_s": {"rev-vdW-DF2": [1.9, 3.8, 5.2], "r²SCAN+rVV10": [1.5, 3.5, 4.9], "optB88-vdW": [0.9, 3.0, 4.4], "RPBE": [1.5, 3.5, 4.9], "range": [1.0, 0.8, 0.8], "range_without_RPBE": [1.0, 0.8, 0.8]}}}, "in_rev-vdW-DF2": {"apart": {"CH2CNCH2*": "C to 1 Si (×2); C to 1 Ni; N to 1 Si", "CH2NCCH*": "C to 1 Ni and 1 Si; C to 2 Si; N to 1 Si; C to 1 Si", "H*": "H to 1 Si"}, "along_the_path": {"before": {"eV_against_the_top_on_the_structures_mesh": -0.6, "parting_C1–H2_Å": 1.1, "bonded": "C to 1 Si (×2); C to 1 Ni and 1 Si; N to 1 Si"}, "top": {"eV_against_the_top_on_the_structures_mesh": 0.0, "parting_C1–H2_Å": 1.53, "bonded": "C to 1 Ni and 1 Si (×2); H to 1 Ni; N to 1 Si; C to 1 Si"}, "after": {"eV_against_the_top_on_the_structures_mesh": -0.49, "parting_C1–H2_Å": 2.65, "bonded": "C to 1 Ni and 1 Si (×2); H to 2 Ni and 1 Si; N to 1 Si; C to 1 Si"}}, "at_the_top": {"bonds_to_the_slab_Å": {"C1–Si(s)": [1.95], "C1–Ni(s)": [2.03], "H2–Ni(s)": [1.58], "C4–Si(s)": [1.92], "C4–Ni(s)": [2.05], "N5–Si(s)": [1.82], "C6–Si(s)": [1.96]}, "own_bonds_Å": {"C1–H3": 1.1, "C1–C4": 1.46, "C4–N5": 1.44, "N5–C6": 1.46, "C6–H7": 1.1, "C6–H8": 1.1}, "bader_charge_e": -2.62, "bader_charges_e": {"C1": -0.7, "H2": -0.06, "H3": 0.08, "C4": -0.41, "N5": -1.32, "C6": -0.27, "H7": 0.03, "H8": 0.03}, "work_function_eV": {"clean": 4.92, "with_it": 4.38}, "d_band_centre_of_the_bonded_atoms_when_clean_eV": -2.02, "largest_move_of_a_slab_atom_Å": 0.46, "wavenumbers_cm-1": "886i 220 302 353 392 410 502 524 527 607 671 715 888 976 1007 1041 1125 1162 1195 1384 1656 2935 2995 3013", "structure_Å": "C1 0.00 0.00 1.32; H2 -1.00 -1.14 1.08; H3 -0.25 -0.14 2.38; C4 1.28 -0.45 0.76; N5 1.91 -1.68 1.17; C6 3.30 -1.63 1.61; H7 3.52 -0.68 2.12; H8 3.49 -2.46 2.32; Ni(s) -0.32 -1.11 -0.34; Si(s) -0.62 1.24 -0.05; Si(s) 2.00 0.85 -0.45; Si(s) 1.37 -2.90 -0.06; Si(s) 4.42 -1.84 0.02"}}, "doubts": ["Some of these results are doubtful; see the notes after them."], "notes_on_the_results": {"doubts": ["CH2CNCH2* moves an atom of the slab by 0.87 Å, so it doesn't simply lie on the face as that was cut."]}, "run_times": ["a search for a fragment's poses with the learned potential PET-MAD (98 atoms): 771 s on 16 vCPUs (Intel Xeon).", "a search for a step's saddles with the learned potential PET-MAD (98 atoms): 701 s on 16 vCPUs (Intel Xeon).", "rev-vdW-DF2 search for a saddle and its ends in our DFT code, with the learned potential PET-MAD choosing the steps (98 atoms): 2,874 s on 16 vCPUs (Intel Xeon).", "rev-vdW-DF2 relaxation of a slab in our DFT code (90 atoms): 40 s on 16 vCPUs (AMD EPYC).", "rev-vdW-DF2 single point on a slab in our DFT code, with a search for lower electronic states, 3 runs (90 to 98 atoms): 27 to 491 s each on 16 vCPUs (AMD EPYC, Intel Xeon).", "r²SCAN+rVV10 single point on a slab in our DFT code, with a search for lower electronic states, 2 runs (90 to 98 atoms): 126 to 232 s each on 16 vCPUs (AMD EPYC, Intel Xeon).", "optB88-vdW single point on a slab in our DFT code, with a search for lower electronic states, 2 runs (90 to 98 atoms): 44 to 118 s each on 16 vCPUs (AMD EPYC, Intel Xeon).", "RPBE single point on a slab in our DFT code, with a search for lower electronic states, 2 runs (90 to 98 atoms): 29 to 39 s each on 16 vCPUs (AMD EPYC).", "searches for saddles and their ends with a learned potential, and not DFT (98 atoms): 8 s on one shared H100.", "rev-vdW-DF2 force constants of an adsorbate by finite differences in our DFT code, 2 runs (98 atoms): 874 to 885 s each on 16 vCPUs (Intel Xeon)."]}